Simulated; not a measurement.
{"step": "CH3NH2* → CH3* + NH2*", "face": "NiAl(100)", "about": "Part of a network of reactions for the thermal atomic layer deposition of NiAl on itself. The slab was cut from the crystal at rev-vdW-DF2's lattice (a = 2.881 Å), and is 8.6 Å thick, with its lowest 57% of atoms held and Al outermost. In rev-vdW-DF2 its surface energy is 26% above that of the lowest face that was tried, (110), at chemical potentials midway between those of the film's equilibria with its two neighbouring solids. In rev-vdW-DF2's tests of this slab with Cl, CO and an adatom, a finer k-mesh than the energies' moved an energy of adsorption by up to 0.02 eV (1.4%), a wider cell (where the site was the same) by 0.007 eV (0.4%), and more held layers by 0.03 eV (1.9%), where the percentages are of those energies' mean size.", "method": "Plane-wave PAW DFT in our DFT code. rev-vdW-DF2 made the structures and vibrations, from starts that learned potentials proposed, and r²SCAN+rVV10, optB88-vdW and RPBE are single points on those structures. optB88-vdW is close kin to rev-vdW-DF2, so their agreement shows little, and RPBE has no dispersion, so it binds large fragments too weakly. A star marks what is adsorbed. Each fragment is alone in its cell on a clean face, where a film that grows is crowded and rough. Energies are electronic, with no zero-point energy unless they say so. The slab is Al48Ni36, with its lowest 48 atoms held, in a cell of 1.00 nm² by 25 Å, with a dipole correction. Its k-mesh is 2×2 shifted for structures and 3×3 shifted for energies, which are extrapolated from a Gaussian smearing of 0.2 eV. Each energy had a search for lower electronic states. rev-vdW-DF2's also tested for a magnet, and the other methods have spin only where it found one. Wavenumbers are with the slab held still, so by the reduced mass the stretch of a bond to one of its atoms is too low, by up to about half where that atom is much the lighter. Reactants and products are each at their lowest found, and apart, from runs that aren't among those timed here. Free molecules and solids were relaxed in rev-vdW-DF2 too, in cells and meshes of their own, and each method has one cutoff for them and the slab. Atoms count as bonded within 1.22 times the sum of their covalent radii plus 0.1 Å, and hollows of different stacking aren't told apart.", "search": "The learned potential PET-MAD began 18 scans and 40 guesses with the bonds half made, and refined the lowest, which it also tried at 24 other places. Another learned potential climbed from 32 copies of the lowest tops. DFT tried 2 of the lowest paths, and a lower one may exist. Moves between sites and conformers are taken to be faster than the step. One calculator jumped between all these structures, which is the likely cause of any warning on its trajectory's energy.", "known_errors": ["Against 15 barriers of small molecules on Ru, Rh, Ir and NiAl, derived from measurements (three are those of functionals that match molecular beams, one of them RPBE), the mean absolute error was 0.41 eV (46% of the mean size) in rev-vdW-DF2, 0.50 (55%) in r²SCAN+rVV10, 0.35 (39%) in optB88-vdW and 0.16 (18%) in RPBE. On average rev-vdW-DF2 put the 7 from the gas 0.56 eV (77%) too low, the 5 splittings on the surface 0.29 eV (31%) too low and the 3 recombinations 0.28 eV (22%) too high. In rev-vdW-DF2, 29 differences between them of over 0.2 eV (0.87 on average) were 58% off, and 86% had the right sign. So rev-vdW-DF2 missed our pass mark (0.2 eV and 25%, with differences under 50% off and 85% right in sign). RPBE met it. Trends between faces are barely tested. No measured case had a halogen, a precursor or a large ligand, or was on Mo or a silicide.", "A random 162 steps were searched again on PET-MAD alone, about three times as hard and from another seed. In rev-vdW-DF2 its top was over 0.1 eV lower (about 14% of a typical barrier) in 24, and that much higher in 11. Only 10 of the lower ones were converged saddles that lead to the products, and those were at most 0.5 eV lower.", "As a test of the program alone, VASP made r²SCAN+rVV10 single points on the same structures for 1099 steps of smaller fragments without spin. Its barriers differed from our DFT code's by a mean 0.004 eV (0.6% of their mean size), and by at most 0.03."], "outcome": "The top is a saddle that was converged on DFT's forces, with a negative curvature along its mode. DFT relaxations from its two sides gave the structures before and after it. Those could stop at 0.05 eV/Å, so either may be a shelf and no true minimum.", "top_above_the_reactants_eV": {"rev-vdW-DF2": 1.8, "r²SCAN+rVV10": 1.95, "optB88-vdW": 1.76, "RPBE": 1.88, "range": "0.19 eV, 10% of their mean size (0.19 eV without RPBE)"}, "top_above_the_free_molecule_eV": {"rev-vdW-DF2": 0.33, "r²SCAN+rVV10": 0.35, "optB88-vdW": 0.27, "RPBE": 0.94, "range": "0.67 eV, 142% of their mean size (0.08 eV without RPBE)", "signs": "agree"}, "reaction_energy_eV": {"rev-vdW-DF2": -1.58, "r²SCAN+rVV10": -1.71, "optB88-vdW": -1.69, "RPBE": -1.53, "range": "0.18 eV, 11% of their mean size (0.13 eV without RPBE)", "signs": "agree"}, "rates": {"about": "By transition-state theory, at kT/h over the highest in free energy of the top and the two sides, with no tunnelling, diffusion or count of equivalent paths. Where two fragments meet, a constant is per site, and is to be multiplied by both coverages. The adsorbate's atoms vibrate harmonically on a rigid slab, with imaginary modes and those under 50 cm⁻¹ raised to that, which understates the entropy of what is loosely bound.", "°C": [200, 300, 400], "forward": {"rev-vdW-DF2_zero_point_change_to_the_top_eV": -0.18, "rev-vdW-DF2_prefactor_over_the_top_at_300_°C_per_s": "6.5e+12", "log10_rate_constant_per_s": {"rev-vdW-DF2": [-4.5, -1.4, 0.8], "r²SCAN+rVV10": [-6.1, -2.7, -0.3], "optB88-vdW": [-4.1, -1.0, 1.1], "RPBE": [-5.3, -2.1, 0.3], "range": [2.0, 1.7, 1.4], "range_without_RPBE": [2.0, 1.7, 1.4]}}, "backward": {"rev-vdW-DF2_zero_point_change_to_the_top_eV": -0.04, "rev-vdW-DF2_prefactor_over_the_top_at_300_°C_per_s": "4.2e+12", "log10_rate_constant_per_s": {"rev-vdW-DF2": [-23.1, -16.8, -12.4], "r²SCAN+rVV10": [-26.0, -19.2, -14.4], "optB88-vdW": [-23.8, -17.4, -12.9], "RPBE": [-23.3, -16.9, -12.5], "range": [2.9, 2.4, 2.0], "range_without_RPBE": [2.9, 2.4, 2.0]}}, "from_the_gas": {"about": "Of an ideal gas that is trapped at every collision, and then either leaves or takes this step, on 15 sites a nm².", "collisions_per_site_and_s_at_10_Pa": [14000.0, 13000.0, 12000.0], "log10_chance_per_collision": {"rev-vdW-DF2": [-6.5, -5.8, -5.4], "r²SCAN+rVV10": [-6.7, -6.0, -5.5], "optB88-vdW": [-5.9, -5.4, -5.0], "RPBE": [-13.0, -11.3, -10.0], "range": [7.1, 5.9, 5.0], "range_without_RPBE": [0.8, 0.6, 0.5]}}}, "in_rev-vdW-DF2": {"apart": {"CH3NH2*": "N to 1 Al", "CH3*": "C to 1 Al", "NH2*": "N to 2 Al"}, "along_the_path": {"before": {"eV_against_the_top_on_the_structures_mesh": -1.82, "parting_C1–N5_Å": 1.49, "bonded": "N to 1 Al"}, "top": {"eV_against_the_top_on_the_structures_mesh": 0.0, "parting_C1–N5_Å": 2.15, "bonded": "N to 1 Al"}, "after": {"eV_against_the_top_on_the_structures_mesh": -3.29, "parting_C1–N5_Å": 4.36, "bonded": "C to 1 Al; N to 2 Al"}}, "at_the_top": {"bonds_to_the_slab_Å": {"N5–Al(s)": [1.92]}, "own_bonds_Å": {"C1–H2": 1.09, "C1–H3": 1.09, "C1–H4": 1.1, "N5–H6": 1.02, "N5–H7": 1.02}, "bader_charge_e": -0.66, "bader_charges_e": {"C1": -0.22, "H2": 0.03, "H3": 0.03, "H4": 0.05, "N5": -1.26, "H6": 0.36, "H7": 0.36}, "work_function_eV": {"clean": 4.22, "with_it": 3.75}, "largest_move_of_a_slab_atom_Å": 0.15, "wavenumbers_cm-1": "586i 97 119 154 183 302 449 486 644 678 684 738 837 1298 1387 1488 2937 3095 3145 3346 3449", "structure_Å": "C1 0.00 0.00 2.43; H2 0.78 -0.57 1.94; H3 -0.83 0.50 1.94; H4 0.24 0.35 3.45; N5 -1.17 -1.76 2.04; H6 -2.05 -1.58 2.53; H7 -0.67 -2.51 2.53; Al(s) -1.16 -1.75 0.13"}}, "notes": ["No barrier was sought between the gas and its adsorbed state."], "run_times": ["a search for a fragment's poses with the learned potential PET-MAD (91 atoms): 300 s on 16 vCPUs (AMD EPYC).", "a search for a step's saddles with the learned potential PET-MAD (91 atoms): 1,879 s on 16 vCPUs (AMD EPYC).", "rev-vdW-DF2 search for a saddle and its ends in our DFT code, with the learned potential PET-MAD choosing the steps, 2 runs (91 atoms): 622 to 801 s each on 16 vCPUs (AMD EPYC, Intel Xeon).", "rev-vdW-DF2 relaxation of a slab in our DFT code (84 atoms): 53 s on 16 vCPUs (Intel Xeon).", "rev-vdW-DF2 single point on a slab in our DFT code, with a search for lower electronic states, 3 runs (84 to 91 atoms): 25 to 1,203 s each on 16 vCPUs (AMD EPYC, Intel Xeon).", "r²SCAN+rVV10 single point on a slab in our DFT code, with a search for lower electronic states, 2 runs (84 to 91 atoms): 111 to 214 s each on 16 vCPUs (AMD EPYC, Intel Xeon).", "optB88-vdW single point on a slab in our DFT code, with a search for lower electronic states, 2 runs (84 to 91 atoms): 37 to 63 s each on 16 vCPUs (AMD EPYC).", "RPBE single point on a slab in our DFT code, with a search for lower electronic states, 2 runs (84 to 91 atoms): 37 to 58 s each on 16 vCPUs (AMD EPYC, Intel Xeon).", "searches for saddles and their ends with a learned potential, and not DFT (91 atoms): 19 s on one shared H100.", "rev-vdW-DF2 force constants of an adsorbate by finite differences in our DFT code, 2 runs (91 atoms): 246 to 439 s each on 16 vCPUs (AMD EPYC, Intel Xeon)."]}